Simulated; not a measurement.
{"formula": "BaZnGeO4", "space_group": "P6_3", "property": "band gap", "method": {"name": "HSE06, without phonons or spin–orbit coupling, but for the values that name the coupling", "program": "dft", "known_error": "In our tests on crystals other than halides to which it gave 4 to 6 eV, HSE06 missed 14 measured band gaps by 0.4 eV on average, nearly always too narrow, and 28 edges of absorption by as much, either way."}, "notes": ["HSE06's band edges were sought on its k-mesh, at points where the ground state's bands lie at or near their edges, and where its own levels pointed to a narrower gap. So a place that symmetry doesn't fix is usually taken from those bands, and is only rough.", "Coordinates of k are in the reciprocal axes of the conventional cell."], "values": {"band_gap_eV": 4.81, "gap_type": "indirect", "valence_top_at": "near k = (0, 0, 0.3)", "conduction_bottom_at": "Γ", "least_direct_gap_eV": 4.87, "least_direct_gap_at": "Γ", "band_gap_with_spin_orbit_eV": 4.8}, "structure": {"cell": {"a": 9.326, "c": 8.85}, "sites": [["Ba", "2a", 0, 0, 0.0021], ["Ba", "2b", "1/3", "2/3", 0], ["Ba", "2b", "1/3", "2/3", 0.471], ["Zn", "6c", 0.0082, 0.3407, 0.1773], ["Ge", "6c", 0.0138, 0.3308, 0.7798], ["O", "6c", 0.0869, 0.3628, 0.9665], ["O", "6c", 0.1018, 0.5701, 0.2427], ["O", "6c", 0.1093, 0.8843, 0.2587], ["O", "6c", 0.1909, 0.4189, 0.6648]], "relaxed_in": "r²SCAN", "starting_structure": "a calculated one from the Alexandria database"}, "ground_state": {"method": "r²SCAN", "program": "dft", "energy_above_hull_meV_per_atom": 17, "band_gap_eV": 3.64, "magnetic_order": "none"}, "notes_on_the_results": {"notes": ["At their nearest, the two edges' k-points lie 0.21 Å⁻¹ apart.", "The gap with spin–orbit coupling is HSE06's, less the 0.01 eV that the coupling takes from the gap in r²SCAN on this structure."]}, "run_times": {"this_property": ["HSE06 single point with band energies (42 atoms, 12 k-points, bands at 5 k-points): 91 s on 16 vCPUs (AMD EPYC).", "r²SCAN+SOC single point with band energies (42 atoms, 3×3×3 k-mesh, with a search for the band edges over many further k-points): 2.7 min on 16 vCPUs (AMD EPYC).", "Together these used 67 vCPU-minutes.", "Of these, the runs added for a study of the band edges with spin–orbit coupling (methods run: r²SCAN+SOC) used 43 vCPU-minutes.", "A calculation may also rest on runs that weren't added for it."]}}